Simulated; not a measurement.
{"material": "amorphous Si₈₉Ca₁₁ oxynitride with 27% N", "nominal_atomic_percent": {"Ca": 4.13, "N": 16.87, "O": 45.61, "Si": 33.39}, "how_its_cells_were_made": "The learned potential PET-MAD-S 1.6 cooled 6 melts of about 99 atoms (starting temperature 3900 to 4400 K) at 86 to 97 K/ps, with its pressure corrected to DFT's, to 45% of their starting temperature, and then to 300 K in a few ps. VASP, in r²SCAN+rVV10 without spin, then relaxed each glass's atoms and volume at 0 K. Springs kept the hot anions from pairing. So fast a quench leaves more disorder than a real glass has, and the composition may really crystallise or unmix.", "cell": "Number 4 of 6. One cell's values scatter about the glass's.", "atoms_in_the_cell": {"Ca": 4, "N": 16, "O": 44, "Si": 32}, "structure": {"method": "A learned potential's quench, last relaxed in r²SCAN+rVV10 by our DFT code.", "cubic_cell_side_angstrom": 10.796, "positions_angstrom": {"Ca": [[4.35, 5.39, 8.4], [3.66, 9.7, 4.92], [3.8, 10.49, 0.52], [7.87, 4.39, 7.12]], "N": [[8.45, 2.09, 7.26], [8.18, 0.81, 1.76], [8.06, 0.31, 9.63], [2.44, 4.33, 7.59], [0.05, 4.68, 0.35], [6.01, 10.19, 0.72], [9.68, 9.25, 5.04], [7.55, 1.68, 4.6], [9.37, 3.84, 5.38], [9.17, 6.3, 0.88], [7.59, 7.99, 5.59], [1.53, 7.7, 8.64], [1.74, 2.9, 9.9], [2.06, 8.46, 0.49], [5.93, 3.6, 8.72], [3.54, 9.13, 7.29]], "O": [[4.97, 8.03, 4.81], [5.87, 1.28, 7.08], [8.16, 4.83, 9.56], [3.02, 6.56, 6.65], [5.65, 3.31, 5.54], [3.66, 2.04, 8.18], [9.67, 8.07, 7.49], [1.41, 1.72, 1.56], [7.3, 9.6, 3.33], [10.29, 0.13, 7.76], [10.14, 1.65, 10.7], [5.3, 4.62, 3.18], [3.51, 4.73, 5.02], [8.93, 7.53, 3.15], [5.87, 9.45, 8.91], [1.29, 10.54, 5.65], [5.66, 7.35, 7.43], [0.82, 6.8, 2.1], [1.41, 0.14, 10.33], [7.74, 2.69, 10.75], [1.42, 8.88, 3.6], [6.07, 4.53, 0.53], [7.59, 3.56, 2.5], [5.77, 1.75, 2.53], [5.39, 1.05, 9.67], [6.04, 5.71, 5.57], [2.26, 4.13, 1.57], [1.18, 8.11, 6.02], [7.97, 10.13, 7.16], [1.28, 1.89, 7.27], [8.04, 8.69, 1.06], [3.74, 10.68, 2.7], [0.11, 9.52, 1.51], [3.35, 2.42, 3.23], [4.88, 0.9, 4.78], [0.91, 3.15, 3.78], [4.07, 7.57, 9.48], [10.15, 6.24, 9.06], [10.21, 1.29, 5.35], [0.96, 5.23, 5.34], [10.16, 5.02, 3.15], [10.38, 8.87, 9.87], [2.52, 5.71, 10.31], [6.87, 6.32, 2.16]], "Si": [[2.24, 2.82, 8.18], [8.92, 2.24, 5.63], [8.67, 0.59, 7.98], [4.42, 1.22, 3.23], [6.42, 10.58, 9.94], [6.09, 1.74, 5.54], [0.57, 9.2, 5.0], [6.0, 7.36, 5.77], [5.25, 2.06, 8.38], [0.72, 9.53, 10.79], [10.7, 4.27, 4.5], [9.52, 5.42, 10.29], [1.69, 4.37, 0.05], [8.56, 1.33, 0.15], [4.78, 8.52, 8.21], [0.37, 0.8, 6.55], [0.94, 1.66, 10.8], [8.14, 7.25, 1.75], [10.5, 5.66, 1.76], [5.09, 4.62, 4.78], [1.95, 2.88, 2.59], [6.5, 4.73, 2.1], [10.62, 7.74, 8.72], [8.74, 8.89, 6.49], [2.36, 7.97, 7.14], [8.32, 8.63, 4.16], [2.37, 5.12, 6.14], [7.37, 1.95, 2.87], [2.52, 7.34, 10.01], [1.14, 8.36, 2.07], [6.89, 3.85, 10.08], [7.33, 10.03, 1.72]]}}, "density": {"method": "The volume that VASP's r²SCAN+rVV10 gave after the learned potential's quench.", "known_error": "It was 4% from the measured density (root mean square) in 45 oxide glasses and dense films.", "g_per_cm3": 2.62}, "thermal_conductivity": {"method": "Calculated by the harmonic theory of Allen and Feldman, in r²SCAN+rVV10 without spin, by our plane-wave PAW DFT code. That relaxed the cell's atoms again at its volume, to 0.003 eV/Å, and found its force constants by perturbation theory, at 500 eV and Γ. They were interpolated to 4×4×4 wavevectors, with the long-ranged forces of the Born charges. A mode's diffusivity sums its couplings to the others by the heat flux, and we gave that sum's delta function a Gaussian's standard deviation of 1.6 meV, which is four spacings of the lower half of the modes. The modes have Bose–Einstein statistics, and the structure is frozen at every temperature. Anharmonicity, the long free paths of sound waves, any electrons' heat and a film's interfaces are left out.", "known_error": "It usually reads low, and it failed its check on films. For about 55 bulk oxide glasses at room temperature, it gave a median 0.8 of the measured value, and 0.65 to 1.1 for eight in ten. About a quarter of those were measured as diffusivities, which we multiplied by our own heat capacities. For 19 oxide and nitride films the median was 0.8 too, but that range was 0.5 to 1.6, and it predicted the changes between one laboratory's films no better than assuming none. In–Zn and In–Ga–Zn oxides read 0.45 to 0.75, and no oxide of Hf or Zr could be checked. Other temperatures are nearly unchecked, and the cold values can be much lower still, as Si₃N₄'s was at 100 K.", "at_300_k_w_per_m_k": 1.03, "along_x_y_and_z_at_300_k_w_per_m_k": [0.968, 0.948, 1.16], "by_temperature_w_per_m_k": {"100 K": 0.458, "150 K": 0.67, "200 K": 0.825, "250 K": 0.939, "300 K": 1.03, "400 K": 1.15, "500 K": 1.22, "600 K": 1.27}}, "dielectric_response": {"method": "Perturbation theory in r²SCAN+rVV10 by our DFT code, on a shifted 2×2×2 mesh, with the ions' part from the harmonic modes at Γ. One soft mode can dominate that part in a cell.", "known_error": "These weren't themselves checked against measurements. In 356 oxide cells both constants were a median 2% above those of a method in VASP, whose static constant erred by about 25% against measured oxides. That one was 1.6 to 1.8 times too high for five of nine films with much La or Zr, and only 0.4 to 0.6 of the four highest measured constants, those of Nb₂O₅, SrTa₂O₆, LaLuO₃ and a bismuth borate.", "electronic_dielectric_constant": 2.73, "static_dielectric_constant": 5.89, "mean_born_charges_e": {"Ca": 2.35, "N": -2.08, "O": -1.78, "Si": 3.2}}, "run_times": ["r²SCAN+rVV10 relaxation, perturbation theory with a field and Allen–Feldman sums in our DFT code (96 atoms): 323 s on 16 vCPUs (AMD EPYC)."]}